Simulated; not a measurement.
{"formula": "Mg4Pt3", "space_group": "R-3m", "property": "electric field gradients and quadrupole couplings", "method": {"name": "r²SCAN", "program": "dft", "known_error": "These runs use's own PAW data, which differ from the ground state's."}, "notes": ["The gradients are for atoms at rest. Vzz is the tensor's principal value of largest size. A coupling is the size of eQVzz/h, for the isotope's tabulated quadrupole moment Q (Stone, IAEA, INDC(NDS)-0833, 2021). A site's number counts its element's sites in the structure's order.", "Spin–orbit coupling is left out, which can move the gradients at and beside Pt. In our tests it moved some heavy elements' by next to nothing, and Bi's in Bi₂Se₃ by over half."], "caution": "Some of these results are doubtful; see the notes after them.", "structure": {"cell": {"a": 4.449, "c": 21.298}, "sites": [["Mg", "6c", 0, 0, 0.1284], ["Mg", "6c", 0, 0, 0.3814], ["Pt", "3a", 0, 0, 0], ["Pt", "6c", 0, 0, 0.2538]], "relaxed_in": "r²SCAN", "starting_structure": "a calculated one from the Alexandria database"}, "values": {"sites": {"Mg1": {"Vzz_1e21_V_per_m2": -1.55, "asymmetry": 0.0, "isotope": "25Mg", "quadrupole_coupling_size_MHz": 7.46, "highest_NQR_line_MHz": 2.24}, "Mg2": {"Vzz_1e21_V_per_m2": 1.45, "asymmetry": 0.0, "isotope": "25Mg", "quadrupole_coupling_size_MHz": 6.97, "highest_NQR_line_MHz": 2.09}, "Pt1": {"Vzz_1e21_V_per_m2": -1.89, "asymmetry": 0.0, "Vzz_axis": "along c (towards a neighbouring Mg)"}, "Pt2": {"Vzz_1e21_V_per_m2": 2.12, "asymmetry": 0.0, "Vzz_axis": "along c (towards a neighbouring Mg)"}}}, "ground_state": {"method": "r²SCAN", "program": "dft", "energy_above_hull_meV_per_atom": 41, "magnetic_order": "none"}, "notes_on_the_results": {"notes": ["At Pt1, a coarser mesh of k-points changes the gradient by 12%.", "At Pt2, a coarser mesh of k-points changes the gradient by 21%.", "By Löwdin's projections in the DFT code, Pt1's d orbitals hold 9.45 electrons, and dxy + dx²−y² − (dxz + dyz)/2 − dz² is +0.01, with z along the axis of Vzz; Pt2's d orbitals hold 9.53 electrons, and dxy + dx²−y² − (dxz + dyz)/2 − dz² is −0.01, with z along the axis of Vzz. These counts move charge from anions to cations, so they compare only between sites with like neighbours, and to about 0.03 electron. A positive imbalance makes Vzz more positive, but uneven p orbitals, which aren't counted, often outweigh it.", "The gradient at Pt1 and Pt2 is what is left of large parts that cancel.", "At Mg1 and Mg2, a coarser mesh of k-points may change the gradient by up to a quarter, or by 0.04 × 10²¹ V/m² where it is small.", "We haven't compared a gradient at Pt1 and Pt2 with measurement, so the known error doesn't cover it."]}, "run_times": {"this_property": ["r²SCAN single point with electric field gradients (7 atoms, 4,000 k-points): 72 s on 4 vCPUs (Intel Xeon).", "r²SCAN single point with electric field gradients on a coarser k-mesh as a check (7 atoms, 1,568 k-points): 29 s on 4 vCPUs (Intel Xeon).", "r²SCAN single point (7 atoms, 864 k-points): 16 s on 4 vCPUs (AMD EPYC).", "Together these used 7.8 vCPU-minutes."]}}